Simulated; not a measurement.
{"material": "amorphous SiO₂/largely crystalline HfO₂ with an oxide layer of 75% Nb and 25% B", "family": "dipole layers between amorphous silica and largely crystalline hafnia", "design": {"dopant": "Nb", "codopant": "B", "share": 25}, "added_cations_1e14_per_cm2": {"B": 1.81, "Nb": 5.44}, "method": "Learned potentials made this structure. NEP89 quenched the two films, and PET-MAD relaxed them, and then, with every mass set to 25 u, melted the middle of the stack at 5000 K, held it at 3200 K for 4.5 ps, cooled it to 1400 K in 9 ps and then to 100 K, and relaxed it. r²SCAN at 500 eV (PAW, Γ point, dipole correction) then relaxed it for up to 12 steps, towards 0.12 eV/Å. Atoms tagged 0 stayed where the potentials put them, and those tagged 2 moved as one body. The undoped stacks' and crystalline oxides' values were calculated beforehand in the DFT code, with the same PAW files. A threshold shift is the vacuum step of a blank, which is the same stack with a layer of HfO₂, less this stack's.", "check_against_measurements": "This method missed its check: for six elements, differences between mean shifts were 0.32 V off, where 0.25 was allowed and predicting no change gives 0.44. That supports a large change's direction, and not its size. The other quantities are unchecked. No measured shift was compared for B. No measured shift was compared for Nb.", "limits": "There is no silicon channel, gate metal or fixed charge, and the layer was put at the interface by hand. The potentials have no explicit long-range electrostatics. PET-MAD's energies favour large dipoles more than r²SCAN's do, so it probably exaggerates differences between layers. The slab's free faces can set its gap. The melt's height is fixed by an assumed volume for each oxide, which the added thickness mostly repeats.", "note": "This is one small glass. Its step scatters from glass to glass by 0.6 to 1.2 V, depending on the layer, so only the mean of many is a prediction. A state's shares are as the DFT code divides it among the atoms, and another division would give other shares.", "zero_of_the_shifts": "The blank only adds HfO₂ to HfO₂, which should shift nothing, yet its vacuum step lies 0.26 ± 0.05 V from that of the stack with no layer, for an unknown cause. So the zero of these shifts is unsure by about that much, and those from the blank were mostly more negative than the measured ones. This layer's mean shift is negative from the blank and positive from the stack with no layer, so the calculation doesn't show which way it moves a threshold.", "threshold_shift_of_all_cells_V": {"mean": -0.247, "standard_error": 0.063, "cells": 122, "mean_from_the_stack_with_no_layer": 0.011}, "r2SCAN": {"vacuum_step_hafnia_less_silica_eV": -1.272, "slab_gap_eV": 3.292, "highest_filled_state_shares": {"Si": 0.0, "O": 0.95, "Hf": 0.05, "Nb": 0.0, "B": 0.0}, "lowest_empty_state_shares": {"Si": 0.0, "O": 0.32, "Hf": 0.04, "Nb": 0.63, "B": 0.0}, "threshold_shift_V": -0.87, "largest_force_left_eV_per_angstrom": 0.113, "dopants": {"B": {"effective_coordination_number": 2.99, "oxygen_bond_angstrom": 1.374, "share_of_its_oxygens_on_Si": 0.33, "share_of_its_oxygens_on_Hf": 0.17}, "Nb": {"effective_coordination_number": 5.04, "oxygen_bond_angstrom": 1.938, "share_of_its_oxygens_on_Si": 0.11, "share_of_its_oxygens_on_Hf": 0.67}}, "Si_O_Si_bridges": 44, "oxygens_on_one_Si": 8, "O_O_bonds": 0}, "structure_from_the_learned_potentials": {"cell_angstrom": [10.5, 10.5, 30.0], "elements": "Si Si O O O Si O Si Si O O Si O O Si O O O O O O Si O O Si Si Si Si O O O Si O O O O Si O Si O O O O O Si O O O Si O O Si O Si O O Si O O O Si O Si O O O O O Si O Si O Hf O Hf O O O O O O O O O Hf Hf Hf Hf O O O O O O O Hf Hf Hf O O O O O Hf Hf O O O O Hf O Hf O O O Hf O Hf Hf O Hf O O Hf O O O O Hf Hf Hf O Hf O O O O O Hf O Hf O O O O O Nb O O Nb O O O Nb O O O Nb O O Nb B B O O O O O O Nb", "tags": "11010011101110000100101101000010011000100000001101111100010111110011101111111111112121212122211211222122222122221212212212121221212111212111122211111111111111111111111111", "positions_angstrom": [[9.017, 4.546, 14.262], [5.788, 7.511, 9.791], [6.332, 1.3, 5.434], [4.993, 4.24, 13.785], [5.314, 8.679, 8.641], [4.929, 1.329, 6.287], [5.732, 2.534, 9.823], [7.188, 3.134, 10.375], [1.644, 9.156, 14.226], [9.841, 3.925, 7.161], [6.646, 3.884, 11.742], [9.688, 9.734, 13.083], [0.473, 4.434, 11.207], [1.359, 10.039, 5.68], [8.41, 9.022, 7.628], [3.289, 8.158, 5.86], [5.456, 6.79, 6.657], [7.918, 5.707, 13.835], [3.045, 9.826, 7.873], [9.927, 9.384, 7.199], [4.507, 6.608, 10.271], [8.284, 3.799, 7.622], [2.821, 2.724, 10.471], [0.799, 9.505, 12.883], [10.483, 0.13, 6.325], [1.126, 6.237, 13.962], [7.74, 1.018, 6.208], [6.879, 6.454, 7.351], [4.402, 2.863, 6.367], [0.426, 1.409, 7.195], [0.441, 1.988, 11.639], [3.821, 6.833, 6.64], [3.861, 0.31, 5.597], [4.201, 5.148, 18.91], [9.193, 3.4, 13.149], [8.003, 7.577, 7.023], [0.567, 2.962, 7.587], [3.082, 6.84, 8.118], [1.19, 3.04, 10.657], [7.867, 2.301, 7.194], [8.279, 9.181, 9.22], [9.19, 0.723, 5.454], [6.716, 6.516, 8.97], [3.444, 5.372, 6.013], [4.472, 10.071, 8.646], [1.948, 3.514, 7.012], [9.238, 0.777, 13.11], [4.192, 0.371, 10.074], [2.856, 9.693, 6.243], [10.388, 5.354, 14.516], [8.299, 2.092, 10.992], [3.38, 5.862, 9.325], [6.895, 7.906, 10.93], [9.404, 2.1, 12.203], [8.104, 3.951, 9.214], [0.556, 2.949, 9.205], [3.469, 4.04, 6.963], [1.195, 7.674, 14.74], [7.447, 10.14, 6.99], [9.172, 9.09, 14.491], [5.688, 3.146, 12.86], [3.248, 9.257, 14.338], [0.556, 6.047, 10.962], [0.865, 6.674, 12.413], [3.98, 4.497, 8.468], [5.157, 0.792, 7.821], [1.947, 5.975, 10.077], [8.991, 9.023, 11.825], [4.324, 1.952, 10.548], [7.414, 4.981, 6.926], [8.518, 8.175, 10.554], [9.698, 6.927, 10.399], [9.544, 3.984, 19.422], [9.514, 0.086, 20.611], [7.769, 1.278, 20.398], [7.8, 7.938, 18.918], [3.664, 6.806, 16.183], [6.525, 2.118, 13.828], [6.063, 2.694, 20.705], [2.401, 1.31, 17.078], [5.895, 5.482, 20.652], [9.442, 2.646, 20.949], [2.452, 9.606, 24.558], [6.064, 7.944, 20.814], [2.45, 2.922, 23.032], [4.021, 4.973, 15.33], [5.949, 8.171, 23.038], [7.652, 6.518, 20.45], [4.2, 6.768, 22.552], [2.444, 5.318, 20.855], [9.451, 9.603, 24.563], [7.7, 9.29, 22.745], [2.449, 1.546, 24.505], [8.21, 2.484, 18.76], [0.605, 10.368, 18.732], [4.202, 0.257, 24.13], [4.271, 1.215, 20.379], [7.96, 2.379, 16.735], [2.45, 6.797, 24.508], [0.7, 9.29, 22.742], [0.703, 6.769, 22.551], [4.037, 2.708, 18.994], [0.7, 4.04, 22.74], [5.95, 2.923, 23.032], [7.701, 0.256, 24.131], [2.448, 4.355, 24.559], [7.699, 6.77, 22.552], [4.202, 8.532, 19.363], [4.199, 1.519, 22.548], [7.701, 5.506, 24.131], [0.703, 1.518, 22.547], [9.45, 2.922, 23.032], [9.386, 8.0, 20.876], [5.952, 4.351, 24.562], [7.736, 4.989, 18.952], [4.2, 5.506, 24.133], [7.702, 1.518, 22.548], [6.081, 9.244, 19.045], [0.701, 5.506, 24.13], [9.451, 6.793, 24.505], [0.841, 1.228, 20.43], [4.201, 4.04, 22.744], [2.299, 7.982, 20.988], [9.45, 8.172, 23.036], [2.586, 0.075, 20.192], [4.204, 9.293, 22.741], [9.45, 1.542, 24.501], [9.48, 5.464, 20.775], [2.452, 8.173, 23.035], [2.424, 4.037, 19.336], [0.701, 0.257, 24.128], [2.725, 9.188, 17.146], [4.1, 6.674, 20.374], [0.746, 2.641, 19.051], [5.95, 9.6, 24.566], [6.013, 0.146, 20.627], [9.451, 4.353, 24.56], [2.472, 2.593, 20.917], [5.884, 4.047, 19.158], [7.235, 0.893, 15.685], [0.783, 6.558, 20.405], [5.952, 1.54, 24.5], [7.701, 4.04, 22.742], [5.948, 6.792, 24.507], [2.462, 5.395, 14.193], [1.057, 10.352, 15.17], [9.341, 9.142, 19.25], [3.482, 3.578, 16.57], [7.822, 10.416, 18.798], [4.244, 1.841, 17.091], [9.94, 1.765, 16.629], [6.033, 2.925, 17.328], [5.594, 8.804, 17.064], [6.975, 6.742, 15.122], [4.654, 2.13, 12.119], [5.643, 7.858, 14.524], [8.281, 7.674, 16.126], [2.31, 8.8, 18.941], [9.684, 9.416, 16.878], [8.472, 3.932, 15.66], [0.688, 0.49, 16.852], [9.075, 8.773, 15.829], [6.218, 1.354, 14.911], [2.478, 6.937, 18.873], [4.827, 0.494, 18.391], [0.676, 5.084, 18.894], [5.981, 5.574, 16.062], [4.921, 1.198, 15.415], [0.371, 7.986, 18.918], [4.198, 8.478, 15.888]]}, "structure_after_r2SCAN": {"cell_angstrom": [10.5, 10.5, 30.0], "elements": "Si Si O O O Si O Si Si O O Si O O Si O O O O O O Si O O Si Si Si Si O O O Si O O O O Si O Si O O O O O Si O O O Si O O Si O Si O O Si O O O Si O Si O O O O O Si O Si O Hf O Hf O O O O O O O O O Hf Hf Hf Hf O O O O O O O Hf Hf Hf O O O O O Hf Hf O O O O Hf O Hf O O O Hf O Hf Hf O Hf O O Hf O O O O Hf Hf Hf O Hf O O O O O Hf O Hf O O O O O Nb O O Nb O O O Nb O O O Nb O O Nb B B O O O O O O Nb", "tags": "11010011101110000100101101000010011000100000001101111100010111110011101111111111112121212122211211222122222122221212212212121221212111212111122211111111111111111111111111", "positions_angstrom": [[9.211, 4.594, 14.21], [5.8, 7.518, 9.797], [6.332, 1.3, 5.434], [5.14, 4.153, 13.901], [5.314, 8.679, 8.641], [4.929, 1.329, 6.287], [5.772, 2.504, 9.836], [7.218, 3.132, 10.377], [1.823, 9.178, 14.067], [9.841, 3.925, 7.161], [6.665, 3.912, 11.719], [9.811, 9.74, 13.017], [0.529, 4.44, 11.201], [1.359, 10.039, 5.68], [8.41, 9.022, 7.628], [3.289, 8.158, 5.86], [5.456, 6.79, 6.657], [8.158, 5.79, 13.774], [3.045, 9.826, 7.873], [9.927, 9.384, 7.199], [4.521, 6.609, 10.271], [8.284, 3.799, 7.622], [2.86, 2.734, 10.435], [0.909, 9.492, 12.758], [10.483, 0.13, 6.325], [1.307, 6.276, 13.923], [7.74, 1.018, 6.208], [6.879, 6.454, 7.351], [4.402, 2.863, 6.367], [0.426, 1.409, 7.195], [0.506, 1.986, 11.613], [3.821, 6.833, 6.64], [3.861, 0.31, 5.597], [4.663, 5.387, 18.671], [9.308, 3.419, 13.121], [8.003, 7.577, 7.023], [0.567, 2.962, 7.587], [3.082, 6.84, 8.118], [1.235, 3.048, 10.636], [7.867, 2.301, 7.194], [8.279, 9.181, 9.22], [9.19, 0.723, 5.454], [6.716, 6.516, 8.97], [3.444, 5.372, 6.013], [4.472, 10.071, 8.646], [1.948, 3.514, 7.012], [9.346, 0.775, 13.074], [4.208, 0.366, 10.081], [2.856, 9.693, 6.243], [10.617, 5.334, 14.482], [8.346, 2.112, 10.998], [3.397, 5.866, 9.321], [6.921, 7.899, 10.929], [9.475, 2.11, 12.183], [8.104, 3.951, 9.214], [0.556, 2.949, 9.205], [3.469, 4.04, 6.963], [1.364, 7.73, 14.673], [7.447, 10.14, 6.99], [9.36, 9.103, 14.442], [5.764, 3.128, 12.85], [3.431, 9.28, 14.083], [0.59, 6.053, 10.953], [0.965, 6.682, 12.386], [3.98, 4.497, 8.468], [5.157, 0.792, 7.821], [1.964, 5.984, 10.054], [9.037, 9.03, 11.803], [4.353, 1.948, 10.552], [7.414, 4.981, 6.926], [8.538, 8.172, 10.55], [9.721, 6.921, 10.406], [9.926, 4.233, 19.167], [9.884, 0.326, 20.375], [8.132, 1.508, 20.202], [8.175, 8.2, 18.715], [3.961, 7.067, 15.977], [6.7, 2.063, 13.67], [6.463, 2.924, 20.533], [2.707, 1.498, 16.829], [6.311, 5.683, 20.457], [9.851, 2.884, 20.702], [2.854, 9.845, 24.333], [6.457, 8.162, 20.594], [2.852, 3.161, 22.808], [4.228, 5.136, 15.337], [6.351, 8.41, 22.813], [8.052, 6.757, 20.23], [4.602, 7.007, 22.327], [2.87, 5.527, 20.567], [9.853, 9.841, 24.338], [8.101, 9.529, 22.52], [2.851, 1.785, 24.28], [8.436, 2.784, 18.598], [0.998, 10.573, 18.534], [4.604, 0.496, 23.905], [4.634, 1.428, 20.218], [8.232, 2.382, 16.609], [2.852, 7.035, 24.283], [1.102, 9.528, 22.517], [1.105, 7.008, 22.326], [4.475, 2.92, 18.855], [1.102, 4.278, 22.515], [6.352, 3.162, 22.808], [8.103, 0.494, 23.906], [2.85, 4.594, 24.334], [8.1, 7.009, 22.327], [4.594, 8.748, 19.162], [4.601, 1.758, 22.324], [8.102, 5.745, 23.906], [1.104, 1.757, 22.322], [9.852, 3.161, 22.807], [9.754, 8.241, 20.654], [6.353, 4.59, 24.337], [8.129, 5.279, 18.719], [4.602, 5.745, 23.908], [8.103, 1.757, 22.323], [6.457, 9.462, 18.816], [1.103, 5.744, 23.905], [9.852, 7.032, 24.28], [1.217, 1.498, 20.203], [4.602, 4.279, 22.519], [2.698, 8.193, 20.763], [9.852, 8.411, 22.812], [2.954, 0.301, 20.01], [4.605, 9.531, 22.516], [9.852, 1.781, 24.276], [9.888, 5.688, 20.533], [2.853, 8.411, 22.81], [2.841, 4.266, 18.998], [1.103, 0.496, 23.904], [3.089, 9.412, 16.945], [4.513, 6.881, 20.146], [1.117, 2.852, 18.776], [6.352, 9.839, 24.342], [6.388, 0.37, 20.394], [9.853, 4.592, 24.335], [2.836, 2.837, 20.674], [6.327, 4.269, 18.964], [7.462, 0.907, 15.563], [1.209, 6.749, 20.18], [6.353, 1.779, 24.275], [8.103, 4.279, 22.518], [6.349, 7.03, 24.282], [2.68, 5.491, 14.161], [1.309, 10.418, 15.0], [9.724, 9.375, 19.035], [3.62, 3.86, 16.7], [8.188, 10.696, 18.546], [4.555, 2.05, 16.973], [10.211, 1.858, 16.464], [6.303, 3.081, 17.063], [5.926, 8.987, 16.862], [7.26, 6.903, 15.033], [4.657, 2.175, 12.126], [5.996, 8.049, 14.347], [8.61, 7.693, 16.113], [2.692, 9.021, 18.746], [9.99, 9.52, 16.783], [8.673, 3.987, 15.608], [1.033, 0.652, 16.657], [9.357, 8.814, 15.791], [6.435, 1.353, 14.801], [2.884, 7.156, 18.632], [5.12, 0.693, 18.197], [1.069, 5.308, 18.649], [6.212, 5.77, 15.953], [5.138, 1.238, 15.318], [0.775, 8.207, 18.74], [4.527, 8.717, 15.648]]}, "run_times": ["melt and quench of 2 cells with the learned potential PET-MAD, 64 runs (170 atoms): 2,084 to 5,626 s each on 4 vCPUs (AMD EPYC, Intel Xeon).", "r²SCAN relaxation, 126 runs (170 atoms): 123 to 1,141 s each on 16 vCPUs (AMD EPYC, Intel Xeon).", "HSE06 single point, 4 runs (170 atoms): 560 to 1,243 s each on 16 vCPUs (Intel Xeon)."]}